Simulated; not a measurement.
{"formula": "Li2NiMn2TiO8", "space_group": "C2/m", "property": "magnetic ground state among collinear orders", "method": {"name": "r²SCAN+U (U = 2.4 eV on Ni, 1.7 eV on Mn and 1.4 eV on Ti)", "program": "dft", "known_error": "On oxides and halides with a U in our tests, it told rightly whether a magnet has a net moment or is an antiferromagnet in 158 of 184, missed measured ordered moments by 0.3 μB on average, and gave an order to 10 of 11 that really have none. Its competing phases and elements may have used any of our builds. Put on one zero, their energies agreed within 0.13 meV per atom in nine of ten, but about one magnetic run in fifty ended in another state."}, "notes": ["The moments are spins alone, and a site's is that within a sphere whose radius is about 0.4 of its atom's shortest bond.", "A label such as O1 counts that element's sites, in the structure's order.", "In our tests on oxides, the gap in r²SCAN with a U missed measured ones by 0.5 eV on average, and was about as often too wide as too narrow."], "caution": "Some of these results are doubtful; see the notes after them.", "values": {"magnetic_order": "antiferromagnetic", "kind_of_order_is_decided_in_this_method": true, "net_moment_μB_per_formula_unit": 0.0, "site_moments_μB": {"Ni": [1.66, -1.66], "Mn": [2.64, -2.64], "O1": [0.03, -0.03], "O2": [0.06, -0.06], "O3": [0.04, -0.04]}, "list_of_orders": [{"order": "the ground state's order (spins opposed in none of the Mn–Mn pairs at 2.88 Å, all of the Mn–Ni pairs at 2.93 Å and all of the Mn–Mn pairs at 5.05 Å)", "energy_meV_per_magnetic_atom": -26}, {"order": "Mn opposed to Ni (spins opposed in none of the Mn–Mn pairs at 2.88 Å, all of the Mn–Ni pairs at 2.93 Å and none of the Mn–Mn pairs at 5.05 Å)", "energy_meV_per_magnetic_atom": -25}, {"order": "spins opposed in none of the Mn–Mn pairs at 2.88 Å, half of the Mn–Ni pairs at 2.93 Å and all of the Mn–Mn pairs at 5.05 Å", "energy_meV_per_magnetic_atom": -15.3}, {"order": "spins opposed in all of the Mn–Mn pairs at 2.88 Å, half of the Mn–Ni pairs at 2.93 Å and none of the Mn–Mn pairs at 5.05 Å", "energy_meV_per_magnetic_atom": -3.5}, {"order": "parallel spins", "energy_meV_per_magnetic_atom": 0}]}, "structure": {"cell": {"a": 10.097, "b": 5.753, "c": 5.873, "beta": 124.74}, "sites": [["Li", "4i", 0.3843, 0, 0.1415], ["Ni", "2a", 0, 0, 0], ["Mn", "4f", 0.25, 0.25, 0.5], ["Ti", "2c", 0, 0, 0.5], ["O", "4i", 0.2411, 0, 0.7135], ["O", "4i", 0.2457, 0, 0.2831], ["O", "8j", 0.0217, 0.2329, 0.2833]], "relaxed_in": "r²SCAN+U (U = 2.4 eV on Ni, 1.7 eV on Mn and 1.4 eV on Ti)", "starting_structure": "a calculated one from the Materials Project"}, "ground_state": {"method": "r²SCAN+U", "program": "dft", "energy_above_hull_meV_per_atom": 30}, "notes_on_the_results": {"notes": ["By their coarse meshes of k-points, the list's energies can be several meV off.", "Spins are parallel out to 2.88 Å, and opposed in all of the Mn–Ni pairs at 2.93 Å.", "This is the lowest state found from 11 collinear starts. The list's distances and energies, per Ni or Mn atom, are from rougher runs with fewer k-points, on the structure relaxed from parallel spins. With the two compared states relaxed and with the full k-points, this state lies 27 meV per Ni or Mn atom below parallel spins. In rougher runs, whose k-points may differ, another magnetic order lies only 0.8 meV per Ni or Mn atom above the one that is given, and has a gap in r²SCAN+U that is about 0.4 eV narrower. The list leaves out further states, from −14.9 up."]}}